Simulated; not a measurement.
{"material": "amorphous SiO₂/largely crystalline HfO₂ with an oxide layer of 75% Be and 25% Ti", "family": "dipole layers between amorphous silica and largely crystalline hafnia", "design": {"dopant": "Ti", "codopant": "Be", "share": 75}, "added_cations_1e14_per_cm2": {"Be": 5.44, "Ti": 1.81}, "method": "Learned potentials made this structure. NEP89 quenched the two films, and PET-MAD relaxed them, and then, with every mass set to 25 u, melted the middle of the stack at 5000 K, held it at 3200 K for 4.5 ps, cooled it to 1400 K in 9 ps and then to 100 K, and relaxed it. r²SCAN at 500 eV (PAW, Γ point, dipole correction) then relaxed it for up to 12 steps, towards 0.12 eV/Å. Atoms tagged 0 stayed where the potentials put them, and those tagged 2 moved as one body. The undoped stacks' and crystalline oxides' values were calculated beforehand in the DFT code, with the same PAW files. A threshold shift is the vacuum step of a blank, which is the same stack with a layer of HfO₂, less this stack's.", "check_against_measurements": "This method missed its check: for six elements, differences between mean shifts were 0.32 V off, where 0.25 was allowed and predicting no change gives 0.44. That supports a large change's direction, and not its size. The other quantities are unchecked. No measured shift was compared for Be. Measured with Ti alone, in other stacks: about +0.25 V for 1 nm of its oxide (Maeng et al., Applied Physics Letters 96, 082905, 2010).", "limits": "There is no silicon channel, gate metal or fixed charge, and the layer was put at the interface by hand. The potentials have no explicit long-range electrostatics. PET-MAD's energies favour large dipoles more than r²SCAN's do, so it probably exaggerates differences between layers. The slab's free faces can set its gap. The melt's height is fixed by an assumed volume for each oxide, which the added thickness mostly repeats.", "note": "This is one small glass. Its step scatters from glass to glass by 0.6 to 1.2 V, depending on the layer, so only the mean of many is a prediction. A state's shares are as the DFT code divides it among the atoms, and another division would give other shares.", "zero_of_the_shifts": "The blank only adds HfO₂ to HfO₂, which should shift nothing, yet its vacuum step lies 0.26 ± 0.05 V from that of the stack with no layer, for an unknown cause. So the zero of these shifts is unsure by about that much, and those from the blank were mostly more negative than the measured ones.", "threshold_shift_of_all_cells_V": {"mean": 0.125, "standard_error": 0.074, "cells": 128, "mean_from_the_stack_with_no_layer": 0.389}, "r2SCAN": {"vacuum_step_hafnia_less_silica_eV": -1.547, "slab_gap_eV": 3.767, "highest_filled_state_shares": {"Si": 0.01, "O": 0.95, "Hf": 0.02, "Be": 0.02, "Ti": 0.0}, "lowest_empty_state_shares": {"Si": 0.01, "O": 0.22, "Hf": 0.05, "Be": 0.0, "Ti": 0.72}, "threshold_shift_V": -0.855, "largest_force_left_eV_per_angstrom": 0.928, "dopants": {"Be": {"effective_coordination_number": 2.76, "oxygen_bond_angstrom": 1.547, "share_of_its_oxygens_on_Si": 0.41, "share_of_its_oxygens_on_Hf": 0.65}, "Ti": {"effective_coordination_number": 4.06, "oxygen_bond_angstrom": 1.853, "share_of_its_oxygens_on_Si": 0.56, "share_of_its_oxygens_on_Hf": 0.67}}, "Si_O_Si_bridges": 39, "oxygens_on_one_Si": 18, "O_O_bonds": 0}, "structure_from_the_learned_potentials": {"cell_angstrom": [10.5, 10.5, 28.0], "elements": "Si O O O O O Si Si Si O O Si O O O O Si O Si O O Si Si O O O Si O O Si O O Si Si O Si O Si O O Si Si Si O O O O O Si O O O O O O O O O Si O O O Si O Si O Si O O O Si O Hf Hf Hf O O O O O O O O O O O O Hf Hf Hf O O Hf Hf Hf O Hf Hf O Hf Hf O O O O O Hf O O O Hf Hf O Hf O O O Hf O Hf O O O O O O O O Hf O O O O O O Hf Hf Hf O Hf O O O O O O Be Ti Be O O Ti O O O Be Be O O Be O Be", "tags": "111000101110100101011000000101000111100011001001010100101011011010010101222211222112211111121122212121211122111121112212211112222212212122211122111111111111111111", "positions_angstrom": [[8.868, 7.251, 10.781], [8.991, 5.878, 9.888], [4.844, 8.336, 12.258], [1.648, 9.165, 5.656], [3.771, 7.743, 5.278], [7.476, 1.032, 5.919], [5.953, 10.496, 15.845], [8.667, 5.42, 8.332], [7.515, 5.966, 13.211], [4.298, 0.752, 12.898], [2.873, 2.043, 10.992], [5.131, 8.196, 6.065], [10.167, 10.336, 16.234], [7.151, 5.95, 8.212], [3.136, 3.356, 7.221], [8.806, 3.243, 14.54], [9.757, 3.975, 6.31], [10.194, 7.514, 11.683], [4.71, 3.02, 7.193], [4.916, 0.634, 10.297], [2.023, 4.176, 9.441], [0.182, 9.459, 6.272], [2.316, 7.725, 5.974], [6.136, 0.165, 7.941], [9.752, 8.157, 5.935], [8.655, 4.036, 7.498], [6.038, 0.501, 6.382], [2.893, 9.852, 11.182], [9.465, 2.635, 5.505], [2.019, 3.427, 10.906], [4.958, 1.707, 6.255], [1.26, 6.576, 5.555], [10.224, 6.617, 6.12], [3.482, 8.346, 11.423], [5.55, 7.145, 16.314], [7.437, 0.197, 13.421], [8.655, 2.31, 11.979], [5.891, 5.716, 7.223], [1.317, 1.88, 8.523], [0.708, 3.971, 7.027], [5.872, 1.227, 9.184], [7.916, 2.978, 13.216], [0.189, 0.71, 8.682], [9.818, 6.382, 7.691], [7.54, 10.142, 11.911], [0.458, 9.828, 7.848], [9.933, 0.17, 5.556], [6.842, 1.736, 13.6], [9.016, 1.282, 6.272], [0.511, 3.032, 11.217], [6.062, 6.858, 6.049], [9.914, 0.567, 10.24], [9.345, 1.273, 7.893], [4.539, 5.926, 8.115], [3.606, 7.617, 9.965], [2.402, 7.455, 7.584], [7.744, 6.837, 11.874], [9.585, 5.311, 5.382], [3.733, 0.742, 11.417], [4.287, 3.184, 13.903], [4.741, 8.423, 7.636], [2.369, 7.58, 12.366], [8.29, 10.331, 10.475], [5.104, 2.772, 8.738], [4.715, 5.748, 16.037], [5.697, 9.625, 5.559], [1.774, 3.389, 8.092], [0.796, 5.639, 13.772], [5.662, 4.224, 6.624], [7.184, 4.412, 12.86], [3.788, 7.325, 8.391], [7.402, 1.013, 9.788], [4.372, 4.501, 22.282], [7.872, 9.753, 22.3], [6.122, 1.836, 21.185], [7.872, 0.721, 20.908], [0.68, 8.338, 17.855], [8.358, 10.118, 18.446], [6.123, 8.459, 22.669], [4.373, 3.248, 20.697], [7.875, 8.502, 20.715], [7.941, 8.378, 16.369], [2.652, 4.545, 11.847], [6.12, 5.648, 22.715], [6.118, 0.402, 22.721], [3.079, 8.097, 16.323], [3.692, 5.847, 14.828], [2.877, 4.401, 13.768], [4.23, 7.935, 17.941], [7.963, 4.589, 18.81], [6.115, 7.562, 18.989], [4.372, 0.72, 20.9], [10.352, 4.409, 15.117], [0.87, 3.084, 18.55], [4.371, 9.755, 22.297], [0.871, 0.722, 20.901], [0.872, 4.502, 22.288], [6.25, 2.832, 16.743], [4.374, 8.5, 20.714], [3.566, 0.89, 17.528], [7.87, 4.5, 22.286], [2.191, 0.677, 16.07], [2.622, 0.405, 22.718], [6.306, 9.75, 14.355], [5.156, 9.773, 17.065], [2.102, 4.698, 18.896], [2.623, 7.09, 21.194], [9.618, 3.209, 22.661], [9.89, 1.776, 19.076], [5.999, 4.235, 18.533], [3.927, 3.873, 18.6], [0.746, 6.25, 18.375], [9.625, 8.461, 22.671], [7.966, 8.233, 18.481], [8.07, 3.027, 17.505], [9.983, 4.57, 18.85], [7.872, 5.976, 20.902], [9.621, 1.839, 21.189], [4.946, 1.286, 15.567], [9.623, 7.092, 21.196], [2.624, 5.649, 22.715], [0.478, 8.64, 14.52], [9.486, 7.073, 19.157], [7.903, 5.997, 17.39], [2.602, 1.968, 19.107], [2.623, 3.209, 22.653], [0.867, 3.248, 20.703], [9.623, 0.404, 22.722], [2.622, 1.838, 21.184], [7.871, 3.249, 20.7], [8.864, 10.459, 14.02], [9.622, 5.649, 22.715], [0.873, 5.973, 20.901], [2.534, 7.308, 19.101], [0.872, 8.499, 20.714], [9.084, 1.067, 17.349], [0.872, 9.756, 22.296], [6.122, 7.091, 21.194], [6.12, 3.207, 22.654], [1.495, 9.234, 16.276], [4.028, 5.694, 17.529], [7.232, 0.909, 16.318], [4.373, 5.974, 20.897], [2.622, 8.461, 22.668], [1.466, 3.256, 14.667], [8.52, 8.734, 10.056], [9.903, 2.096, 11.219], [7.388, 6.816, 15.84], [1.724, 2.302, 15.942], [5.144, 2.004, 18.194], [8.613, 5.986, 14.464], [0.789, 7.337, 13.114], [6.416, 6.924, 13.973], [0.445, 5.601, 16.575], [0.242, 2.601, 16.684], [5.693, 8.204, 13.437], [1.658, 8.741, 19.061], [2.796, 9.72, 18.404], [5.831, 4.563, 15.837], [9.82, 9.738, 14.866], [2.974, 2.95, 16.956], [4.664, 1.753, 13.957]]}, "structure_after_r2SCAN": {"cell_angstrom": [10.5, 10.5, 28.0], "elements": "Si O O O O O Si Si Si O O Si O O O O Si O Si O O Si Si O O O Si O O Si O O Si Si O Si O Si O O Si Si Si O O O O O Si O O O O O O O O O Si O O O Si O Si O Si O O O Si O Hf Hf Hf O O O O O O O O O O O O Hf Hf Hf O O Hf Hf Hf O Hf Hf O Hf Hf O O O O O Hf O O O Hf Hf O Hf O O O Hf O Hf O O O O O O O O Hf O O O O O O Hf Hf Hf O Hf O O O O O O Be Ti Be O O Ti O O O Be Be O O Be O Be", "tags": "111000101110100101011000000101000111100011001001010100101011011010010101222211222112211111121122212121211122111121112212211112222212212122211122111111111111111111", "positions_angstrom": [[8.944, 7.321, 10.74], [9.005, 5.913, 9.882], [4.91, 8.475, 12.19], [1.648, 9.165, 5.656], [3.771, 7.743, 5.278], [7.476, 1.032, 5.919], [5.931, 10.6, 15.744], [8.667, 5.42, 8.332], [7.555, 6.052, 13.157], [4.119, 0.976, 12.895], [3.028, 2.121, 10.715], [5.131, 8.196, 6.065], [10.164, 10.684, 16.108], [7.151, 5.95, 8.212], [3.136, 3.356, 7.221], [9.043, 3.339, 14.272], [9.757, 3.975, 6.31], [10.291, 7.602, 11.611], [4.71, 3.02, 7.193], [5.091, 0.658, 10.392], [1.923, 4.229, 9.429], [0.182, 9.459, 6.272], [2.316, 7.725, 5.974], [6.136, 0.165, 7.941], [9.752, 8.157, 5.935], [8.655, 4.036, 7.498], [6.038, 0.501, 6.382], [2.949, 9.944, 11.092], [9.465, 2.635, 5.505], [2.121, 3.464, 10.881], [4.958, 1.707, 6.255], [1.26, 6.576, 5.555], [10.224, 6.617, 6.12], [3.542, 8.445, 11.375], [5.596, 7.483, 16.188], [7.444, 0.28, 13.329], [8.668, 2.427, 11.753], [5.891, 5.716, 7.223], [1.317, 1.88, 8.523], [0.708, 3.971, 7.027], [5.923, 1.254, 9.181], [8.011, 3.066, 13.049], [0.189, 0.71, 8.682], [9.818, 6.382, 7.691], [7.512, 10.218, 11.825], [0.458, 9.828, 7.848], [9.933, 0.17, 5.556], [6.953, 1.835, 13.495], [9.016, 1.282, 6.272], [0.693, 2.975, 11.414], [6.062, 6.858, 6.049], [9.958, 0.6, 10.236], [9.345, 1.273, 7.893], [4.539, 5.926, 8.115], [3.625, 7.65, 9.955], [2.402, 7.455, 7.584], [7.834, 6.96, 11.858], [9.585, 5.311, 5.382], [3.776, 0.833, 11.339], [4.523, 3.381, 14.058], [4.741, 8.423, 7.636], [2.452, 7.712, 12.358], [8.318, 10.387, 10.424], [5.104, 2.772, 8.738], [4.796, 6.069, 15.958], [5.697, 9.625, 5.559], [1.774, 3.389, 8.092], [0.942, 5.809, 13.671], [5.662, 4.224, 6.624], [7.24, 4.506, 12.771], [3.788, 7.325, 8.391], [7.479, 1.072, 9.697], [4.286, 4.775, 22.139], [7.786, 10.028, 22.157], [6.035, 2.111, 21.042], [7.786, 0.996, 20.765], [0.683, 8.661, 17.694], [8.234, 10.318, 18.284], [6.037, 8.733, 22.526], [4.286, 3.522, 20.554], [7.789, 8.777, 20.572], [8.053, 8.508, 16.23], [2.878, 4.545, 11.783], [6.033, 5.922, 22.572], [6.032, 0.676, 22.578], [3.106, 8.448, 16.2], [3.768, 6.078, 14.748], [3.073, 4.569, 13.713], [4.207, 8.202, 17.859], [7.858, 4.638, 18.628], [6.019, 7.784, 18.913], [4.286, 0.995, 20.757], [10.456, 4.57, 14.976], [0.698, 3.4, 18.489], [4.285, 10.029, 22.154], [0.785, 0.996, 20.758], [0.785, 4.776, 22.144], [5.967, 3.036, 16.526], [4.288, 8.774, 20.571], [3.705, 1.139, 17.569], [7.784, 4.775, 22.143], [2.232, 1.057, 16.117], [2.535, 0.679, 22.575], [6.281, 9.855, 14.255], [5.223, 9.935, 17.043], [1.992, 4.988, 18.558], [2.537, 7.365, 21.051], [9.532, 3.483, 22.518], [9.698, 2.096, 18.913], [5.891, 4.458, 18.428], [3.882, 4.237, 18.519], [0.654, 6.57, 18.17], [9.538, 8.735, 22.528], [7.873, 8.403, 18.348], [7.923, 3.249, 17.215], [9.878, 4.906, 18.722], [7.786, 6.25, 20.759], [9.535, 2.114, 21.046], [4.853, 1.324, 15.478], [9.537, 7.366, 21.052], [2.537, 5.924, 22.572], [0.543, 8.862, 14.473], [9.489, 7.454, 19.028], [7.803, 6.287, 17.462], [2.541, 2.357, 18.887], [2.537, 3.483, 22.51], [0.781, 3.523, 20.56], [9.536, 0.678, 22.579], [2.536, 2.112, 21.041], [7.785, 3.523, 20.557], [8.863, 10.441, 13.88], [9.535, 5.923, 22.572], [0.787, 6.248, 20.758], [2.462, 7.56, 18.966], [0.786, 8.774, 20.57], [8.903, 1.244, 17.216], [0.785, 10.03, 22.153], [6.036, 7.366, 21.051], [6.034, 3.481, 22.511], [1.534, 9.58, 16.181], [4.06, 6.052, 17.43], [7.172, 1.095, 16.11], [4.287, 6.248, 20.754], [2.536, 8.736, 22.524], [1.653, 3.431, 14.545], [8.58, 8.796, 10.006], [10.002, 2.134, 11.177], [7.433, 6.936, 15.773], [1.688, 2.462, 15.737], [5.398, 1.997, 18.26], [8.648, 6.069, 14.412], [0.86, 7.52, 13.083], [6.448, 7.014, 13.898], [0.27, 5.926, 16.389], [0.388, 3.051, 16.537], [5.742, 8.316, 13.389], [1.642, 9.005, 18.916], [2.797, 9.993, 18.352], [6.005, 4.968, 15.807], [9.848, 9.907, 14.806], [3.722, 3.266, 16.795], [4.556, 1.881, 13.991]]}, "run_times": ["melt and quench of 2 cells with the learned potential PET-MAD, 64 runs (162 atoms): 3,351 to 7,059 s each on 4 vCPUs (AMD EPYC).", "r²SCAN relaxation, 128 runs (162 atoms): 124 to 1,234 s each on 16 vCPUs (AMD EPYC, Intel Xeon).", "HSE06 single point, 4 runs (162 atoms): 381 to 1,154 s each on 16 vCPUs (AMD EPYC, Intel Xeon)."]}